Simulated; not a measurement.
{"formula": "Rb3InOS2", "space_group": "C2/m", "property": "relaxed structure and formation energy", "method": {"name": "r²SCAN+rVV10", "program": "dft"}, "notes": ["The hull is built from a list of measured and predicted phases of these elements, in the same method. Most of those were relaxed by a learned potential and then loosely by DFT, which in a few left the potential's cell as it was.", "A label such as Rb1 counts that element's sites, in the structure's order.", "The formation energy is relative to bcc Rb, fcc In, O₂ molecules and orthorhombic S₈.", "Our list of phases has no other structure of this formula, so none was compared.", "The gap of an oxide of Zn, Cd, In or tetravalent Sn in r²SCAN+rVV10 is often half the real one."], "structure": {"cell": {"a": 8.636, "b": 13.712, "c": 7.038, "beta": 99.54}, "sites": [["Rb", "4g", 0, 0.1642, 0], ["Rb", "4h", 0, 0.2402, 0.5], ["Rb", "4i", 0.368, 0, 0.1802], ["In", "4i", 0.1621, 0, 0.6292], ["O", "4i", 0.0763, 0, 0.3293], ["S", "8j", 0.1958, 0.3574, 0.2282]], "relaxed_in": "r²SCAN+rVV10", "before_relaxation": {"source": "a calculated one, made by putting other elements into a structure from the Materials Project or the Crystallography Open Database and relaxing it with the learned potential PET-OMat", "space_group": "C2/m", "cell": {"a": 8.503, "b": 14.055, "c": 7.561, "beta": 97.7}, "sites": [["Rb", "4g", 0, 0.1852, 0], ["Rb", "4h", 0, 0.2422, 0.5], ["Rb", "4i", 0.3639, 0, 0.1686], ["In", "4i", 0.1567, 0, 0.6324], ["O", "4i", 0.0926, 0, 0.3476], ["S", "8j", 0.2026, 0.359, 0.231]]}}, "values": {"formation_energy_eV_per_atom": -1.39, "energy_above_hull_meV_per_atom": 28, "cohesive_energy_eV_per_atom": 3.41, "band_gap_eV": 2.45, "gap_is_direct": false, "least_direct_gap_eV": 2.51, "density_g_per_cm3": 3.65, "volume_Å3_per_atom": 29.36, "magnetic_order": "none", "dimensions_of_bonding": 3, "is_polar": false, "nearest_neighbours_Å": {"In–O": 2.12, "In–S": 2.44, "Rb–O": 2.89, "Rb–S": 3.19}, "neighbours": {"Rb1": "2 O at 3.22 Å and 4 S (2 at 3.31 and 2 at 3.40 Å)", "Rb2": "4 S (2 at 3.19 and 2 at 3.27 Å) and 2 O at 3.60 Å", "Rb3": "1 O at 2.89 Å and 4 S (2 at 3.41 and 2 at 3.44 Å)", "In": "2 O at 2.12 and 2.13 Å (87° apart) and 2 S at 2.44 Å [InO₂S₂, with angles of 87, 107, 112 and 119°]", "O": "2 In at 2.12 and 2.13 Å (93° apart) and 5 Rb (1 at 2.89, 2 at 3.22 and 2 at 3.60 Å)", "S": "1 In at 2.44 Å and 6 Rb at 3.19 to 3.44 Å"}, "shortest_distances_of_other_pairs_Å": {"In–In": 3.08, "Rb–In": 3.63, "Rb–Rb": 3.67}, "lowest_mixture_of_other_formulas": [{"formula": "Rb3InS3", "space_group": "C2/m", "share_of_atoms": 0.5, "formation_energy_eV_per_atom": -1.276, "structure_is_from": "the Materials Project"}, {"formula": "RbInO2", "space_group": "R-3m", "share_of_atoms": 0.286, "formation_energy_eV_per_atom": -1.812, "structure_is_by_analogy": true}, {"formula": "Rb2S", "space_group": "Fm-3m", "share_of_atoms": 0.214, "formation_energy_eV_per_atom": -1.227, "structure_is_from": "the Materials Project"}], "energy_above_that_mixture_meV_per_atom": 28}, "notes_on_the_results": {"notes": ["DFT reaches this structure both by itself and after a learned potential has taken the relaxation's first steps. No distortion of lower symmetry was looked for, except any that an order of spins or orbitals brings, so the crystal may be unstable against one.", "Through its 2 O and 2 S, In shares an edge with 1 In. That count leaves out Rb.", "No moments survive from a start with parallel spins.", "The band gap is indirect, from the zone-boundary point k = (0, 1, 0) to Γ. The least direct gap lies at Γ. Here k is in the reciprocal axes of the conventional cell."], "on_the_method": {"known_error": "On compounds with a large volume per atom in our tests, it missed measured formation enthalpies by 0.06 eV per atom and volumes by 1.7% on average. Its competing phases and elements may have used any of our builds. Put on one zero, their energies agreed within 0.13 meV per atom in nine of ten, but about one magnetic run in fifty ended in another state."}}, "run_times": {"relaxation_and_ground_state": ["The learned potential PET-MAD, first guess at the structure, which DFT may not use (14 atoms): 12 s on 4 vCPUs (Intel Xeon).", "r²SCAN+rVV10 single point (14 atoms, 24 k-points, spin-polarised): 22 s on 4 vCPUs (Intel Xeon).", "r²SCAN+rVV10 single point, 2 runs (14 atoms): 7 s (3×3×3 k-mesh, spin-polarised) and 7 s (120 k-points) on 16 vCPUs (AMD EPYC).", "r²SCAN+rVV10 relaxation, 3 runs (14 atoms): from 4 s (16 k-points, 2 steps) to 12 s (16 k-points, 6 steps) on 16 vCPUs, summing to 25 s.", "r²SCAN+rVV10 single point with band energies, 2 runs (14 atoms, 24 k-points): 6 s (bands at 21 k-points) and 7 s (bands at 80 k-points) on 16 vCPUs.", "r²SCAN+rVV10 single point with band energies (14 atoms, 24 k-points, bands at 11 k-points): 11 s on 4 vCPUs (Intel Xeon).", "Together these used 17 vCPU-minutes."]}}